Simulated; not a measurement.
{"formula": "HgIn2Te4", "space_group": "I-42m", "property": "relaxed structure and ground state", "method": {"name": "r²SCAN", "program": "VASP 6.6.1", "in_general": "The crystal is relaxed with density functional theory in VASP, a plane-wave PAW code, using r²SCAN, a meta-GGA functional, with spin. DFT starts from a learned potential's guess (PET-MAD or PET-OMat) where that lies near the starting structure, and from the starting structure too where the guess goes far. A few collinear magnetic orders are tried wherever a moment survives, and the relaxation keeps the starting symmetry unless such an order lowers it. All this is at 0 K, for perfectly ordered crystals, without zero-point energy, spin–orbit coupling, a Hubbard U or long-range dispersion forces. VASP gives the energies, forces and stresses, and our own optimiser moves the atoms and the cell, with the stress corrected for the finite cutoff.", "caveats": ["Spin–orbit coupling, which is left out, may narrow this gap. In our tests on 257 tellurides, pooled over methods from PBE and r²SCAN to hybrids and G₀W₀, it took 0.2 eV off the gap in the median, and up to 0.6.", "Two orderings of Hg and In have been reported. This is the one in I-42m, and the one in I-4 is calculated apart."]}, "structure": {"cell": {"a": 6.266, "c": 12.84}, "sites": [["Hg", "2a", 0, 0, 0], ["In", "4d", 0, 0.5, 0.25], ["Te", "8i", 0.2762, 0.2762, 0.1148]], "relaxed_in": "r²SCAN", "starting_structure": "a guess, made by ordering Hg and In as in a defect stannite, in the cell of an entry of the Crystallography Open Database", "before_relaxation": {"space_group": "I-42m", "cell": {"a": 6.186, "c": 12.37}, "sites": [["Hg", "2a", 0, 0, 0], ["In", "4d", 0, 0.5, 0.25], ["Te", "8i", 0.273, 0.273, 0.113]]}}, "values": {"volume_Å3_per_atom": 36.01, "density_g_per_cm3": 6.2, "formation_energy_eV_per_atom": -0.409, "cohesive_energy_eV_per_atom": 2.45, "band_gap_eV": 0.84, "least_direct_gap_eV": 0.84, "magnetic_order": "none"}, "notes_on_the_results": {"notes": ["Relaxed HgIn₂Te₄: space group I-42m, 7 atoms in the primitive cell, 36.01 Å³ per atom, 6.20 g/cm³", "Neighbours: Hg has 4 Te at 2.86 Å [HgTe₄ tetrahedron, angles 105 to 118°]. In has 4 Te at 2.82 Å [InTe₄ tetrahedron, angles 104 to 112°]. Te has 2 In at 2.82 Å and 1 Hg at 2.86 Å.", "Formation energy: −0.409 eV per atom, from solid Hg (space group R-3m), tetragonal In (space group I4/mmm) and trigonal Te (space group P3_121).", "Magnetism: no moments survive from a start with parallel spins.", "Band gap (r²SCAN): 0.84 eV, direct, at Γ. Spin–orbit coupling, which is left out, may narrow this gap. In our tests on 257 tellurides, pooled over methods from PBE and r²SCAN to hybrids and G₀W₀, it took 0.2 eV off the gap in the median, and up to 0.6."]}, "run_times": {"this_calculation": ["The learned potential PET-MAD, first guess at the structure, which DFT may not use (7 atoms): 16 s on 4 vCPUs (AMD EPYC).", "VASP, r²SCAN single point, 2 runs (7 atoms): 72 s (16 k-points, spin-polarised, light settings) and 2.1 min (128 k-points) on 4 vCPUs (Intel Xeon).", "The learned potential PET-OMat, finite-difference Hessian to precondition DFT's relaxation, 2 runs (7 atoms): 9 to 10 s each on 4 vCPUs (AMD EPYC).", "VASP, r²SCAN relaxation, 2 runs (7 atoms, 3 steps): 3.2 min (36 k-points) and 4.3 min (75 k-points) on 4 vCPUs (Intel Xeon).", "VASP, r²SCAN single point with band energies (7 atoms, 75 k-points, bands at 93 k-points): 7.5 min on 4 vCPUs (Intel Xeon).", "Together these used 75 vCPU-minutes."]}}